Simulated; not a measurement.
{"material": "amorphous SiO₂/largely crystalline HfO₂ with an oxide layer of 50% Al and 50% La", "family": "dipole layers between amorphous silica and largely crystalline hafnia", "design": {"dopant": "Al", "codopant": "La", "share": 50}, "added_cations_1e14_per_cm2": {"Al": 3.63, "La": 3.63}, "method": "Learned potentials made this structure. NEP89 quenched the two films, and PET-MAD relaxed them, and then, with every mass set to 25 u, melted the middle of the stack at 5000 K, held it at 3200 K for 4.5 ps, cooled it to 1400 K in 9 ps and then to 100 K, and relaxed it. r²SCAN at 500 eV (PAW, Γ point, dipole correction) then relaxed it for up to 12 steps, towards 0.12 eV/Å. Atoms tagged 0 stayed where the potentials put them, and those tagged 2 moved as one body. The undoped stacks' and crystalline oxides' values were calculated beforehand in the DFT code, with the same PAW files. A threshold shift is the vacuum step of a blank, which is the same stack with a layer of HfO₂, less this stack's.", "check_against_measurements": "This method missed its check: for six elements, differences between mean shifts were 0.32 V off, where 0.25 was allowed and predicting no change gives 0.44. That supports a large change's direction, and not its size. The other quantities are unchecked. Measured with Al alone, in other stacks: +40 mV for each 10¹⁴/cm² (Suarez-Segovia et al., IEEE Electron Device Letters), and +0.12 V for 0.56 nm of its oxide (Zheng et al., IEEE Transactions on Electron Devices, 2022).", "limits": "There is no silicon channel, gate metal or fixed charge, and the layer was put at the interface by hand. The potentials have no explicit long-range electrostatics. PET-MAD's energies favour large dipoles more than r²SCAN's do, so it probably exaggerates differences between layers. The slab's free faces can set its gap. The melt's height is fixed by an assumed volume for each oxide, which the added thickness mostly repeats.", "note": "This is one small glass. Its step scatters from glass to glass by 0.6 to 1.2 V, depending on the layer, so only the mean of many is a prediction. A state's shares are as the DFT code divides it among the atoms, and another division would give other shares.", "zero_of_the_shifts": "The blank only adds HfO₂ to HfO₂, which should shift nothing, yet its vacuum step lies 0.26 ± 0.05 V from that of the stack with no layer, for an unknown cause. So the zero of these shifts is unsure by about that much, and those from the blank were mostly more negative than the measured ones.", "threshold_shift_of_all_cells_V": {"mean": -0.405, "standard_error": 0.08, "cells": 128, "mean_from_the_stack_with_no_layer": -0.14}, "r2SCAN": {"vacuum_step_hafnia_less_silica_eV": -1.257, "slab_gap_eV": 4.188, "highest_filled_state_shares": {"O": 0.95, "Si": 0.0, "Hf": 0.03, "La": 0.02, "Al": 0.0}, "lowest_empty_state_shares": {"O": 0.4, "Si": 0.0, "Hf": 0.58, "La": 0.02, "Al": 0.0}, "threshold_shift_V": -0.52, "largest_force_left_eV_per_angstrom": 0.144, "dopants": {"Al": {"effective_coordination_number": 4.34, "oxygen_bond_angstrom": 1.801, "share_of_its_oxygens_on_Si": 0.28, "share_of_its_oxygens_on_Hf": 0.72}, "La": {"effective_coordination_number": 4.78, "oxygen_bond_angstrom": 2.418, "share_of_its_oxygens_on_Si": 0.36, "share_of_its_oxygens_on_Hf": 0.68}}, "Si_O_Si_bridges": 44, "oxygens_on_one_Si": 8, "O_O_bonds": 0}, "structure_from_the_learned_potentials": {"cell_angstrom": [10.5, 10.5, 30.0], "elements": "O O Si O Si Si Si O O O O Si O O O O O O O Si O Si O Si O Si Si O O Si O Si O O O O O Si O O Si O Si Si O O Si O O O O Si Si O O O Si O Si O O O O O O O O Si O Si Si O O O O O Hf O O Hf Hf Hf O O Hf O O O O O Hf O O Hf Hf Hf Hf O O O O O Hf O Hf O O O Hf O O O O O O O Hf Hf Hf Hf Hf O Hf Hf O O O O O O Hf O O Hf O O O Hf O O Hf O O O La O O Al O O O La O La O Al O O O Al O Al La O", "tags": "10101110010010010110101010010010010000111011101000000100111001110110001011212111111121122221121212111121122121122222111111212111111121111221111111111111111111111111", "positions_angstrom": [[3.684, 1.453, 10.291], [4.858, 1.587, 7.901], [5.029, 6.963, 9.753], [4.294, 5.002, 6.979], [0.852, 3.806, 11.686], [3.348, 2.189, 11.693], [2.151, 6.289, 14.559], [9.667, 4.363, 6.383], [8.791, 8.791, 8.527], [1.725, 2.398, 11.716], [9.619, 6.216, 8.047], [8.195, 3.984, 7.004], [4.366, 6.166, 11.021], [8.882, 0.385, 5.432], [7.023, 5.058, 6.648], [10.188, 3.775, 10.57], [2.601, 3.229, 6.167], [9.315, 6.333, 12.774], [7.835, 2.558, 10.911], [2.325, 1.642, 6.268], [1.408, 5.029, 15.313], [7.65, 1.052, 6.278], [1.124, 7.028, 13.594], [9.894, 7.629, 8.783], [5.398, 9.123, 12.601], [5.708, 5.776, 7.236], [1.197, 8.036, 6.507], [9.662, 3.489, 15.457], [0.794, 8.129, 8.105], [0.125, 5.529, 6.953], [5.792, 8.337, 10.132], [8.999, 10.402, 8.532], [2.305, 1.253, 7.871], [2.478, 7.289, 15.802], [0.942, 1.291, 5.526], [7.701, 0.554, 7.83], [5.988, 5.991, 8.823], [3.509, 1.893, 8.778], [7.183, 10.441, 11.257], [7.518, 7.759, 11.817], [3.419, 5.236, 11.961], [0.524, 9.231, 5.655], [6.482, 8.987, 11.45], [10.085, 7.507, 13.626], [6.663, 0.972, 18.336], [8.339, 3.732, 8.601], [0.565, 3.711, 14.767], [3.242, 3.494, 8.788], [4.696, 9.592, 7.344], [5.389, 7.23, 6.574], [7.774, 2.646, 6.225], [4.857, 0.524, 6.643], [4.173, 8.086, 7.252], [8.032, 5.263, 10.779], [3.883, 7.493, 8.745], [3.593, 0.827, 5.659], [8.586, 3.832, 10.201], [10.037, 8.983, 13.055], [8.64, 6.665, 11.357], [1.544, 5.079, 7.613], [6.196, 0.616, 5.744], [9.277, 1.156, 12.59], [2.634, 0.626, 16.436], [9.767, 7.291, 10.362], [0.556, 6.672, 5.886], [9.312, 0.529, 9.978], [1.922, 5.004, 11.366], [10.387, 0.167, 6.012], [2.803, 8.039, 6.391], [2.924, 4.26, 7.382], [8.43, 1.023, 11.261], [10.269, 0.291, 7.622], [5.107, 2.798, 21.234], [8.57, 0.998, 21.742], [6.174, 4.482, 22.744], [9.453, 1.38, 17.593], [1.9, 6.228, 23.721], [5.21, 6.178, 21.072], [1.485, 2.392, 14.98], [5.441, 6.515, 18.874], [4.983, 4.618, 16.684], [0.934, 0.6, 17.525], [4.808, 9.861, 17.381], [8.531, 8.075, 21.724], [9.585, 0.979, 23.499], [4.298, 0.929, 19.775], [7.733, 9.328, 16.068], [6.173, 0.981, 22.751], [8.371, 2.729, 23.846], [3.229, 7.98, 23.682], [7.062, 6.234, 22.126], [2.807, 9.714, 14.18], [0.325, 4.83, 19.197], [1.9, 9.725, 23.725], [4.163, 7.887, 21.854], [7.063, 2.73, 22.126], [1.245, 9.465, 20.103], [8.369, 6.224, 23.841], [9.52, 7.769, 17.778], [6.167, 6.367, 16.985], [7.357, 2.725, 20.107], [1.432, 0.95, 19.537], [9.586, 4.48, 23.486], [7.814, 6.193, 20.053], [5.454, 2.511, 19.111], [3.225, 0.977, 23.672], [0.148, 2.721, 22.783], [5.715, 4.481, 18.738], [7.063, 9.731, 22.129], [8.558, 4.432, 21.748], [6.681, 8.135, 18.822], [8.368, 9.725, 23.852], [0.147, 6.227, 22.785], [0.147, 9.725, 22.794], [6.172, 7.981, 22.753], [0.86, 4.474, 24.559], [3.952, 4.514, 21.732], [4.175, 1.042, 21.867], [6.406, 0.245, 16.325], [8.889, 4.396, 19.607], [1.453, 3.059, 19.608], [8.271, 3.878, 17.861], [9.585, 7.98, 23.495], [8.698, 8.107, 19.559], [3.227, 4.481, 23.671], [7.367, 9.952, 20.162], [9.824, 9.958, 19.532], [2.587, 9.631, 21.736], [3.018, 4.282, 19.96], [1.827, 9.191, 18.163], [3.288, 9.17, 16.069], [5.09, 9.708, 21.409], [0.859, 0.98, 24.568], [8.623, 1.128, 19.521], [6.095, 4.878, 14.933], [3.932, 3.492, 15.253], [2.795, 6.29, 21.89], [1.898, 2.726, 23.719], [0.858, 7.974, 24.566], [0.404, 7.685, 20.071], [5.408, 9.712, 19.265], [3.773, 5.91, 17.698], [1.653, 2.672, 17.641], [2.627, 2.614, 21.814], [1.507, 6.581, 18.229], [5.342, 0.716, 14.74], [4.127, 8.071, 19.669], [2.906, 2.406, 16.269], [4.409, 2.678, 17.436], [0.297, 3.957, 13.176], [4.986, 8.692, 15.163], [0.639, 0.324, 13.72], [3.351, 5.82, 13.496], [5.793, 2.88, 13.942], [3.952, 1.228, 12.789], [4.441, 10.145, 13.633], [0.12, 9.927, 15.992], [9.339, 7.422, 15.072], [4.062, 3.686, 11.971], [8.667, 2.726, 16.633], [9.938, 2.63, 19.991], [9.375, 8.702, 16.293], [6.708, 7.181, 14.977], [7.242, 2.051, 15.84]]}, "structure_after_r2SCAN": {"cell_angstrom": [10.5, 10.5, 30.0], "elements": "O O Si O Si Si Si O O O O Si O O O O O O O Si O Si O Si O Si Si O O Si O Si O O O O O Si O O Si O Si Si O O Si O O O O Si Si O O O Si O Si O O O O O O O O Si O Si Si O O O O O Hf O O Hf Hf Hf O O Hf O O O O O Hf O O Hf Hf Hf Hf O O O O O Hf O Hf O O O Hf O O O O O O O Hf Hf Hf Hf Hf O Hf Hf O O O O O O Hf O O Hf O O O Hf O O Hf O O O La O O Al O O O La O La O Al O O O Al O Al La O", "tags": "10101110010010010110101010010010010000111011101000000100111001110110001011212111111121122221121212111121122121122222111111212111111121111221111111111111111111111111", "positions_angstrom": [[3.731, 1.406, 10.273], [4.858, 1.587, 7.901], [5.038, 6.958, 9.75], [4.294, 5.002, 6.979], [0.93, 3.701, 11.681], [3.439, 2.091, 11.708], [2.284, 6.172, 14.546], [9.667, 4.363, 6.383], [8.791, 8.791, 8.527], [1.81, 2.297, 11.733], [9.619, 6.216, 8.047], [8.195, 3.984, 7.004], [4.394, 6.116, 10.999], [8.882, 0.385, 5.432], [7.023, 5.058, 6.648], [10.238, 3.677, 10.588], [2.601, 3.229, 6.167], [9.426, 6.28, 12.756], [7.885, 2.507, 10.925], [2.325, 1.642, 6.268], [1.51, 4.95, 15.355], [7.65, 1.052, 6.278], [1.213, 6.956, 13.672], [9.894, 7.629, 8.783], [5.466, 9.078, 12.604], [5.708, 5.776, 7.236], [1.197, 8.036, 6.507], [9.79, 3.371, 15.416], [0.794, 8.129, 8.105], [0.125, 5.529, 6.953], [5.833, 8.304, 10.142], [8.999, 10.402, 8.532], [2.305, 1.253, 7.871], [2.786, 7.11, 15.759], [0.942, 1.291, 5.526], [7.701, 0.554, 7.83], [5.988, 5.991, 8.823], [3.509, 1.893, 8.778], [7.276, 10.376, 11.286], [7.568, 7.69, 11.832], [3.476, 5.129, 11.901], [0.524, 9.231, 5.655], [6.546, 8.934, 11.462], [10.175, 7.436, 13.642], [6.902, 0.736, 18.458], [8.339, 3.732, 8.601], [0.716, 3.6, 14.782], [3.242, 3.494, 8.788], [4.696, 9.592, 7.344], [5.389, 7.23, 6.574], [7.774, 2.646, 6.225], [4.857, 0.524, 6.643], [4.173, 8.086, 7.252], [8.109, 5.216, 10.789], [3.883, 7.493, 8.745], [3.593, 0.827, 5.659], [8.636, 3.777, 10.204], [10.154, 8.909, 13.063], [8.71, 6.623, 11.365], [1.544, 5.079, 7.613], [6.196, 0.616, 5.744], [9.369, 1.108, 12.602], [2.78, 0.473, 16.538], [9.804, 7.285, 10.359], [0.556, 6.672, 5.886], [9.354, 0.518, 9.97], [1.987, 4.896, 11.301], [10.387, 0.167, 6.012], [2.803, 8.039, 6.391], [2.924, 4.26, 7.382], [8.504, 0.977, 11.286], [10.269, 0.291, 7.622], [5.568, 2.492, 21.416], [8.98, 0.744, 21.776], [6.617, 4.21, 22.799], [9.624, 1.318, 17.602], [2.342, 5.956, 23.776], [5.628, 5.927, 21.09], [1.646, 2.297, 15.036], [5.384, 6.337, 18.923], [5.108, 4.478, 16.702], [1.035, 0.431, 17.641], [5.048, 9.663, 17.462], [8.976, 7.878, 21.808], [10.027, 0.708, 23.554], [4.672, 0.706, 19.886], [7.866, 9.311, 16.182], [6.615, 0.709, 22.807], [8.813, 2.457, 23.901], [3.672, 7.708, 23.738], [7.505, 5.962, 22.181], [2.924, 9.665, 14.264], [0.944, 4.574, 19.545], [2.342, 9.453, 23.78], [4.561, 7.644, 21.912], [7.506, 2.459, 22.182], [1.907, 9.127, 19.953], [8.811, 5.952, 23.896], [9.666, 7.581, 17.751], [5.835, 6.485, 16.957], [7.736, 2.558, 20.106], [1.989, 0.634, 19.563], [10.029, 4.208, 23.541], [8.486, 5.972, 20.235], [5.625, 2.473, 19.206], [3.668, 0.706, 23.727], [0.591, 2.45, 22.838], [6.07, 4.394, 18.579], [7.506, 9.46, 22.184], [8.983, 4.108, 21.841], [6.816, 7.748, 19.109], [8.811, 9.454, 23.907], [0.59, 5.955, 22.84], [0.589, 9.454, 22.849], [6.615, 7.71, 22.808], [1.302, 4.203, 24.614], [4.487, 4.227, 21.867], [4.622, 0.737, 21.942], [6.546, 0.249, 16.402], [9.456, 4.144, 19.759], [1.966, 2.733, 19.734], [8.904, 3.976, 17.935], [10.028, 7.708, 23.55], [9.103, 7.872, 19.638], [3.67, 4.21, 23.726], [7.886, 9.638, 20.155], [10.376, 9.868, 19.267], [3.046, 9.375, 21.814], [3.876, 3.63, 19.944], [2.182, 8.839, 17.99], [3.446, 9.062, 16.155], [5.569, 9.424, 21.415], [1.302, 0.708, 24.623], [8.966, 0.888, 19.557], [6.259, 4.799, 15.021], [4.043, 3.378, 15.335], [3.247, 5.965, 21.947], [2.341, 2.455, 23.774], [1.301, 7.702, 24.621], [0.706, 7.538, 19.994], [5.829, 9.559, 19.282], [3.707, 5.519, 17.868], [1.871, 2.496, 17.744], [3.037, 2.385, 21.893], [1.517, 6.287, 17.956], [5.532, 0.729, 14.755], [4.151, 7.918, 19.805], [3.071, 2.231, 16.351], [4.674, 2.428, 17.459], [0.462, 3.891, 13.197], [5.159, 8.775, 15.121], [0.763, 0.226, 13.765], [3.413, 5.668, 13.448], [5.919, 2.824, 13.951], [4.069, 1.148, 12.804], [4.583, 10.07, 13.732], [0.272, 9.791, 16.066], [9.391, 7.375, 15.07], [4.148, 3.598, 11.938], [8.875, 2.73, 16.724], [10.41, 2.293, 20.006], [9.486, 8.616, 16.334], [6.76, 7.16, 15.028], [7.358, 2.1, 16.05]]}, "run_times": ["melt and quench of 2 cells with the learned potential PET-MAD, 64 runs (164 atoms): 2,289 to 4,539 s each on 4 vCPUs (AMD EPYC, Intel Xeon).", "r²SCAN relaxation, 128 runs (164 atoms): 127 to 995 s each on 16 vCPUs (AMD EPYC, Intel Xeon).", "HSE06 single point, 4 runs (164 atoms): 463 to 758 s each on 16 vCPUs (AMD EPYC)."]}